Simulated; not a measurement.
{"formula": "TlMnPuSe3", "space_group": "Cmcm", "property": "magnetic ground state among collinear orders", "method": {"name": "r²SCAN+rVV10", "program": "dft", "known_error": "On compounds of Ce, Yb and the actinides in our tests, it told rightly whether a magnet has a net moment or is an antiferromagnet in 29 of 41, and gave moments to 30 of 43 that have no magnetic order."}, "notes": ["The moments are spins alone, and a site's is that within a sphere whose radius is about 0.4 of its atom's shortest bond.", "A label such as Se1 counts that element's sites, in the structure's order.", "The values with spin–orbit coupling rest on a further run, with no atom moved and the spins started along c. All the others leave it out. A small change in an actinide's spin doesn't show that the coupling matters little.", "A partly filled 5f shell has several states in r²SCAN, and a calculation can end in one that is up to 0.1 eV per atom above the lowest, with another gap and another ranking of the magnetic orders.", "The moments on plutonium are the spins alone, without the orbital moment, which opposes the spin and is usually as large or larger. The real moments on plutonium, and their order, may be quite different, or they may vanish. With five 5f electrons plutonium's real moment is about 1 μB at most, and with six it is zero, so a larger spin here doesn't mean a larger real moment.", "The fillings of the 5f orbitals in these states weren't compared, so some of the difference between them may not be a coupling of the spins.", "r²SCAN puts the filled 5f levels of plutonium too high and the empty ones too low, so the real gap may be much wider than r²SCAN's.", "With spin–orbit coupling a gap in r²SCAN+rVV10 is usually too narrow, so it needn't be nearer the real one than the gap without."], "caution": "Some of these results are doubtful; see the notes after them.", "values": {"magnetic_order": "antiferromagnetic", "kind_of_order_is_decided_in_this_method": true, "net_moment_μB_per_formula_unit": 0.0, "site_moments_μB": {"Mn": [4.11, -4.11], "Pu": [4.82, -4.82], "Se1": [0.04, -0.04]}, "with_spin_orbit": {"sizes_of_spin_moments_μB": {"Mn": 4.11, "Pu": 4.64}}, "without_it_on_the_same_k_points": {"sizes_of_spin_moments_μB": {"Mn": 4.11, "Pu": 4.82}}, "list_of_orders": [{"order": "the ground state's order (spins opposed in half of the Mn–Pu pairs at 3.59 Å, all of the Mn–Mn pairs at 4.24 Å, none of the Pu–Pu pairs at 5.66 Å, all of the Mn–Mn pairs at 5.79 Å, half of the Mn–Pu pairs at 6.99 Å and all at 7.03 Å)", "energy_meV_per_magnetic_atom": -34}, {"order": "spins opposed in half of the Mn–Pu pairs at 3.59 Å, all of the Mn–Mn pairs at 4.24 Å, none of the Pu–Pu pairs at 5.66 Å, all of the Mn–Mn pairs at 5.79 Å, half of the Mn–Pu pairs at 6.99 Å and none at 7.03 Å", "energy_meV_per_magnetic_atom": -32}, {"order": "spins opposed in half of the Mn–Pu pairs at 3.59 Å, all of the Mn–Mn pairs at 4.24 Å, all of the Pu–Pu pairs at 5.66 Å, all of the Mn–Mn pairs at 5.79 Å, half of the Mn–Pu pairs at 6.99 Å and half at 7.03 Å", "energy_meV_per_magnetic_atom": -30}, {"order": "Mn opposed to Pu (spins opposed in all of the Mn–Pu pairs at 3.59 Å, none of the Mn–Mn pairs at 4.24 Å, none of the Pu–Pu pairs at 5.66 Å, none of the Mn–Mn pairs at 5.79 Å, all of the Mn–Pu pairs at 6.99 Å and all at 7.03 Å)", "energy_meV_per_magnetic_atom": -16.1}, {"order": "parallel spins", "energy_meV_per_magnetic_atom": 0}]}, "structure": {"cell": {"a": 4.234, "b": 14.047, "c": 11.249}, "sites": [["Tl", "4c", 0, 0.2511, 0.25], ["Mn", "4c", 0, 0.5398, 0.25], ["Pu", "4a", 0, 0, 0], ["Se", "4c", 0, 0.9369, 0.25], ["Se", "8f", 0, 0.3663, 0.5631]], "relaxed_in": "r²SCAN+rVV10", "starting_structure": "a calculated one from the Alexandria database"}, "ground_state": {"method": "r²SCAN+rVV10", "program": "dft", "energy_above_hull_meV_per_atom": 34}, "notes_on_the_results": {"notes": ["By their coarse meshes of k-points, the list's energies can be several meV off.", "Spins are opposed in half of the Mn–Pu pairs at 3.56 Å and in all of the Mn–Mn pairs at 4.23 Å. The pairs that Se bridges at over 140° are Pu–Se–Pu at 5.62 Å (145°), all parallel.", "This is the lowest state found from 12 collinear starts. The list's distances and energies, per Mn or Pu atom, are from rougher runs with fewer k-points, on the structure relaxed from parallel spins. With the two compared states relaxed and with the full k-points, this state lies 36 meV per Mn or Pu atom below parallel spins. The list leaves out further states, from −30 up.", "In its magnetic order, a distortion shifts atoms by up to 0.01 Å, which is averaged out in the structure that is given.", "The ground state's band edges weren't searched for again with spin–orbit coupling, so its gap with that may be too wide."]}}